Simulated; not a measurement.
{"fragment": "TaHCp2", "formula": "TaC10H11", "abbreviations": {"Cp": "cyclopentadienyl, C5H5"}, "face": "ε-TaN(10-11)", "about": "Part of a network of reactions for the thermal atomic layer deposition of TaN on itself. The slab was cut from the crystal at rev-vdW-DF2's lattice (a = 5.210, c = 2.913 Å), and is 9.2 Å thick, with its lowest 58% of atoms held and N outermost. In rev-vdW-DF2 it had the lowest surface energy of 12 endings with the film's own formula, of 4 low-index faces that aren't polar, each in its smallest cell. In rev-vdW-DF2's tests of this slab with Cl, CO and an adatom, a finer k-mesh than the energies' moved an energy of adsorption by up to 0.02 eV (0.7%), a wider cell (where the site was the same) by 0.006 eV (0.3%), and more held layers by 0.03 eV (1.1%), where the percentages are of those energies' mean size. Vibrations are taken on a rigid slab, so by the reduced mass the stretch of a bond to one of its N, other than H's, can be a quarter or more too low. The film is taken to be this form of the crystal, though it may grow in another, or be amorphous.", "method": "Plane-wave PAW DFT. rev-vdW-DF2 made the structures and vibrations, from starts that learned potentials proposed, and r²SCAN+rVV10, optB88-vdW and RPBE are single points on those structures. optB88-vdW is close kin to rev-vdW-DF2, so their agreement shows little, and RPBE has no dispersion, so it binds large fragments too weakly. A star marks what is adsorbed. Each fragment is alone in its cell on a clean face, where a film that grows is crowded and rough. Energies are electronic, with no zero-point energy unless they say so. The slab is Ta84N84, with its lowest 98 atoms held, in a cell of 1.96 nm² by 27.5 Å, with a dipole correction. Its k-mesh is 2×2 shifted for structures and 2×2 shifted for energies, which are extrapolated from a Gaussian smearing of 0.2 eV. Each energy had a search for lower electronic states. rev-vdW-DF2's also tested for a magnet, and the other methods have spin only where it found one. Free molecules and solids were relaxed in rev-vdW-DF2 too, in cells and meshes of their own, and each method has one cutoff for them and the slab. Atoms count as bonded within 1.22 times the sum of their covalent radii plus 0.1 Å, and hollows of different stacking aren't told apart. Wavenumbers are with the slab held still, so by the reduced mass the stretch of a bond to one of its atoms is too low, by up to about half where that atom is much the lighter.", "search": "The learned potential PET-MAD relaxed 112 starts, which were made by docking it at random sites. It then tried 96 changes to the lowest. Another learned potential relaxed 144 more starts. DFT relaxed 3 of the proposed structures. Its state came from none of those searches' starts, but from a second search or a saddle's descent.", "known_errors": ["Against 9 binding energies of H, O and small molecules on Ru, Rh and Ir, derived from measurements, the mean absolute error was 0.33 eV (29% of the mean size) in rev-vdW-DF2, 0.49 (43%) in r²SCAN+rVV10, 0.33 (29%) in optB88-vdW and 0.29 (25%) in RPBE. In rev-vdW-DF2, all of them were too strong. RPBE's error is mostly that of NH₃ and two alkanes, which it binds too weakly or not at all. In rev-vdW-DF2, 7 differences between them of over 0.2 eV (0.61 on average) were 25% off, and 100% had the right sign. So rev-vdW-DF2 missed our pass mark (0.2 eV and 25%, with differences under 50% off and 85% right in sign). Trends between faces are barely tested. No measured case had a halogen, a precursor or a large ligand, or was on Mo or a compound.", "In all 26 whole reactions that were checked against tabulated enthalpies (of metal halides, carbonyls and RuO₄), all four methods put the way from the gaseous precursor to the film too far uphill, by a mean 1.6 to 1.9 eV a molecule (47% to 57% of the mean size). Their spread doesn't show this error, and how it's shared among the steps is unknown.", "A random 75 early fragments were searched again, about three times as hard and from another seed. In rev-vdW-DF2 that found a state over 0.1 eV lower (3% of a mean formation energy) in 6 of them, by at most 0.8 eV. The larger ones among them had had about 50 to 65 starts on PET-MAD, where later ones have 112."], "first_starts_that_became_something_else_on_PET-MAD": {"TaCp2* + H*": 22, "TaH2(cyclo[CCHCHCHCH])(Cp)*": 9, "TaH(cyclo[CCHCHCHCH])(Cp)* + H*": 5, "Ta(cyclo[CCHCHCHCH])(Cp)* + 2 H*": 1}, "formation_energy_eV": {"reaction": "Ta(solid) + 10 CH4(g) → TaHCp2* + 14.5 H2(g)", "rev-vdW-DF2": 7.36, "r²SCAN+rVV10": 8.29, "optB88-vdW": 7.32, "RPBE": 11.08, "range": "3.76 eV, 44% of their mean size (0.97 eV without RPBE)", "signs": "agree"}, "in_rev-vdW-DF2": {"bonded": "Ta to 2 N and 4 Ta; C to 1 Ta (×2); C to 2 Ta; C to 3 Ta; H to 1 Ta (×2)", "bonds_to_the_slab_Å": {"Ta1–N(s)": [2.15, 2.16], "Ta1–Ta(s)": [2.75, 3.01, 3.13, 3.34], "C12–Ta(s)": [2.35], "C16–Ta(s)": [2.24], "C18–Ta(s)": [2.43, 2.48], "C20–Ta(s)": [2.52, 2.58, 2.74], "H21–Ta(s)": [2.24], "H22–Ta(s)": [2.05]}, "own_bonds_Å": {"Ta1–C2": 2.42, "Ta1–C4": 2.4, "C2–C4": 1.43, "Ta1–C6": 2.35, "C4–C6": 1.43, "Ta1–C8": 2.33, "C6–C8": 1.45, "Ta1–C10": 2.41, "C2–C10": 1.42, "C8–C10": 1.44, "C12–C14": 1.39, "C14–C16": 1.42, "Ta1–C18": 2.71, "C16–C18": 1.54, "Ta1–H19": 2.02, "C12–C20": 1.47, "C18–C20": 1.54, "Ta1–H22": 1.93}, "bader_charge_e": -0.7, "bader_charges_e": {"Ta1": 1.47, "C2": -0.14, "C4": -0.16, "C6": -0.17, "C8": -0.23, "C10": -0.12, "C12": -0.22, "C14": -0.01, "C16": -0.3, "C18": -0.44, "C20": -0.36}, "work_function_eV": {"clean": 4.27, "with_it": 3.71}, "d_band_centre_of_the_bonded_atoms_when_clean_eV": 0.9, "largest_move_of_a_slab_atom_Å": 0.17, "wavenumbers_cm-1": "60 70 81 113 122 140 156 191 218 254 280 300 336 338 362 505 569 583 591 625 633 711 733 765 791 795 801 814 828 830 836 864 883 887 891 959 986 1002 1032 1040 1048 1060 1074 1089 1115 1131 1207 1226 1288 1306 1316 1351 1365 1396 1404 1427 2560 2642 3028 3049 3078 3115 3126 3130 3148 3153", "poses_and_their_eV_above_it_on_the_structures_mesh": [["Ta to 2 N and 4 Ta; C to 1 Ta (×2); C to 2 Ta; C to 3 Ta; H to 1 Ta (×2)", 0.0], ["Ta to 1 N and 3 Ta; C to 1 Ta (×2); H to 1 Ta (×3); C to 2 Ta", 0.68]], "structure_Å": "Ta1 0.00 0.00 1.07; C2 0.00 0.05 3.50; H3 -0.91 -0.08 4.08; C4 0.88 -0.99 3.07; H5 0.77 -2.05 3.28; C6 1.94 -0.38 2.34; H7 2.82 -0.88 1.94; C8 1.70 1.04 2.27; H9 2.43 1.79 1.95; C10 0.52 1.29 3.05; H11 0.05 2.26 3.17; C12 -3.55 -3.19 1.49; H13 -3.69 -4.25 1.75; C14 -4.41 -2.16 1.88; H15 -5.40 -2.32 2.31; C16 -3.85 -0.88 1.61; H17 -4.03 -0.03 2.27; C18 -2.46 -1.12 1.00; H19 -1.78 -0.64 1.77; C20 -2.31 -2.65 0.93; H21 -1.39 -3.06 1.44; H22 -1.21 1.51 1.09; Ta(s) -1.52 -1.17 -1.24; Ta(s) -1.86 2.07 -0.77; Ta(s) 1.79 -1.65 -0.90; N(s) -0.43 0.62 -0.94; Ta(s) 1.51 1.68 -0.51; N(s) 0.04 -1.90 0.05; Ta(s) -3.96 -3.63 -0.79; Ta(s) -4.20 -0.16 -0.48; Ta(s) -0.61 -3.83 -0.52"}, "doubts": ["Some of these results are doubtful; see the notes after them."], "notes_on_the_results": {"doubts": ["It has a ring that lies on the slab, and holds its Ta by only one carbon, so it's well on the way to splitting.", "In DFT 1 of its 3 starts didn't stay whole, and the lowest of those became TaH(Cp)* + (Cp)*, so this minimum may be a high and short-lived one, whose energy is no guide to how strongly the face binds it."]}, "run_times": ["a search for a fragment's poses with the learned potential PET-MAD (190 atoms): 1,931 s on 16 vCPUs (AMD EPYC).", "relaxations with a learned potential, and not DFT (190 atoms): 47 s on one shared H100.", "rev-vdW-DF2 relaxation of a slab, 4 runs (168 to 190 atoms): 202 to 3,573 s each on 16 vCPUs (AMD EPYC, Intel Xeon).", "a run of the DFT code that needed more memory, 2 runs (168 to 190 atoms): 312 to 481 s each on 16 vCPUs (AMD EPYC).", "rev-vdW-DF2 single point on a slab, with a search for lower electronic states, 2 runs (168 to 190 atoms): 890 to 1,303 s each on 32 vCPUs (AMD EPYC, Intel Xeon).", "r²SCAN+rVV10 single point on a slab, with a search for lower electronic states, 2 runs (168 to 190 atoms): 1,000 to 1,183 s each on 16 vCPUs (Intel Xeon).", "optB88-vdW single point on a slab, with a search for lower electronic states, 2 runs (168 to 190 atoms): 444 to 496 s each on 16 vCPUs (Intel Xeon).", "RPBE single point on a slab, with a search for lower electronic states, 2 runs (168 to 190 atoms): 431 to 466 s each on 16 vCPUs (Intel Xeon).", "rev-vdW-DF2 single point on a slab, with a search for lower electronic states (168 atoms): 192 s on 16 vCPUs (AMD EPYC).", "rev-vdW-DF2 force constants of an adsorbate by finite differences in the DFT code, 4 runs (190 atoms): 4,045 to 7,317 s each on 16 vCPUs (AMD EPYC, Intel Xeon)."]}